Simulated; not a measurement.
{"formula": "Zr3C2", "space_group": "R-3m", "property": "orbital make-up of the electronic states", "method": {"name": "r²SCAN, with Löwdin's projections of the states", "program": "our DFT code", "known_error": "In our tests on 61 crystals, our DFT code and VASP agreed within 0.05 eV on a centre and 1 point on a share nine times in ten, but another choice of orbitals often changes a share by 10 to 60% of itself, and typically moves a centre by 0.1 eV, or by 0.3 for an early metal's d and 0.7 for a metal's p."}, "notes": ["Our DFT code projects the states on free atoms' orbitals, made orthogonal by Löwdin's method, and our own script averages over energy, so counts and shares are approximate.", "A shell's centre is the mean energy of the middle 80% of its filled states, over all its element's atoms, and its marks are the means around their 10% and 90% points. Its count includes its share of the bonds, so a formally empty shell has one too.", "Energies are from the Fermi level, and states are counted down to −17 eV. A shell may have gaps between its marks, so its centre is a mean and needn't be a level. Weight in a distant band can pull a mark far out, and the centre too.", "Densities of states are of both spins, and are converged to about 5%, except beside narrow peaks and in dips. Those at the Fermi level are averaged over about 0.1 eV, so beside a steep edge they take in its tail.", "The rest of the states lies in shells that aren't named, such as most elements' outer s, or in no orbital, as between the atoms. Most metals' empty p shells aren't projected on, so their neighbours' counts and shares take in part of that weight."], "caution": "The crystal's structure or ground state is in some doubt; see the notes after the results.", "structure": {"cell": {"a": 3.337, "c": 24.456}, "sites": [["Zr", "3a", 0, 0, 0], ["Zr", "6c", 0, 0, 0.2271], ["C", "6c", 0, 0, 0.391]], "relaxed_in": "r²SCAN", "starting_structure": "a calculated one, made by putting other elements into a structure from the Materials Project or the Crystallography Open Database and relaxing it with the learned potential PET-OMat"}, "values": {"filled_shells": {"Zr 4d": {"electrons_per_atom": 2.8, "centre_eV": null, "lower_mark_eV": null, "upper_mark_eV": -0.8}, "C 2p": {"electrons_per_atom": 3.3, "centre_eV": -3.21, "lower_mark_eV": -4.6, "upper_mark_eV": -2.0}}, "states_at_the_fermi_level_per_eV_per_atom": 0.42, "mean_states_per_eV_per_atom_in_ranges_from_the_fermi_level": {"−1.5 to 0 eV": 0.45, "−0.3 to 0 eV": 0.2, "0 to 0.3 eV": 0.96, "0 to 1.5 eV": 0.45}, "shares_at_the_fermi_level_percent": {"Zr 4d": 83, "C 2p": 6, "the rest": 11}, "states_at_the_fermi_level_per_eV_per_atom_of_its_element": {"Zr 4d": 0.59, "C 2p": 0.067}}, "ground_state": {"method": "r²SCAN", "program": "our DFT code", "energy_above_hull_meV_per_atom": 33, "magnetic_order": "antiferromagnetic"}, "notes_on_the_results": {"notes": ["Part of Zr 4d lies far down, among the s bands, which pull its lower mark down to −7.7 eV, and can pull its centre too, which comes out at −2.71 eV, so neither is given as a value.", "Within 1.5 eV of the Fermi level the density of states, per eV and atom and averaged over about 0.1 eV, is highest (1.13) at +0.15 eV. It stays above half of that from +0.03 to +0.28 eV. Within 1.5 eV of the Fermi level it is lowest (0.12) at −0.30 eV.", "The remaining notes are on the crystal's structure and ground state.", "The crystal lies 33 meV per atom above another structure of this formula, one from OQMD in space group Fddd.", "Only some starts reach its moments, and DFT often gives such a metal moments that the real one lacks, so this one's may not be real."]}, "run_times": {"this_property": ["Our DFT code, r²SCAN single point with density of states, 2 runs (5 atoms, 12×12×12 k-mesh, 23×23×23 k-mesh for the density of states, spin-polarised): 76 s to 2.0 min each on 16 vCPUs (AMD EPYC)."]}}